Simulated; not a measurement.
{"formula": "Mg14MnZn", "space_group": "Amm2", "property": "electric field gradients and quadrupole couplings", "method": {"name": "r²SCAN", "program": "dft", "known_error": "In our tests on 74 crystals, none a known magnet or with a U, 83 quadrupole couplings lay typically 10% from the measured ones, but small ones can be far off, and in four salts with nearly degenerate d orbitals Fe's Mössbauer splittings were mostly 1.6 to 3 times too large."}, "notes": ["The gradients are for atoms at rest. Vzz is the tensor's principal value of largest size. A coupling is the size of eQVzz/h, for the isotope's tabulated quadrupole moment Q (Stone, IAEA, INDC(NDS)-0833, 2021). A site's number counts its element's sites in the structure's order.", "The gradients are those of the magnetic state, whose order, uneven filling of the orbitals or slight distortion can give a site a gradient or an asymmetry that the structure's symmetry forbids. Where it makes a site's atoms differ, the largest is given. An NQR line leaves out the hyperfine field of that order, which would split it.", "The remaining notes are on the crystal's structure and ground state.", "r²SCAN can give a metal moments that are too large, or that the real one lacks, and can choose the wrong order."], "caution": "Some of these results are doubtful; see the notes after them.", "values": {"sites": {"Mg1": {"Vzz_1e21_V_per_m2": -0.04, "asymmetry": 0.2, "isotope": "25Mg", "quadrupole_coupling_size_MHz": 0.198, "highest_NQR_line_MHz": 0.059}, "Mg2": {"Vzz_1e21_V_per_m2": 0.19, "asymmetry": 0.88, "isotope": "25Mg", "quadrupole_coupling_size_MHz": 0.9, "highest_NQR_line_MHz": 0.243}, "Mg3": {"Vzz_1e21_V_per_m2": 0.11, "asymmetry": 0.16, "isotope": "25Mg", "quadrupole_coupling_size_MHz": 0.516, "highest_NQR_line_MHz": 0.154}, "Mg4": {"Vzz_1e21_V_per_m2": -0.23, "asymmetry": 0.32, "isotope": "25Mg", "quadrupole_coupling_size_MHz": 1.13, "highest_NQR_line_MHz": 0.332}, "Mg5": {"Vzz_1e21_V_per_m2": null}, "Mg6": {"Vzz_1e21_V_per_m2": -0.5, "asymmetry": 0.87, "isotope": "25Mg", "quadrupole_coupling_size_MHz": 2.4, "highest_NQR_line_MHz": 0.648}, "Mg7": {"Vzz_1e21_V_per_m2": -0.24, "asymmetry": 0.4, "isotope": "25Mg", "quadrupole_coupling_size_MHz": 1.17, "highest_NQR_line_MHz": 0.34}, "Mn": {"Vzz_1e21_V_per_m2": 0.91, "asymmetry": 0.47, "Vzz_axis": "along b (towards a neighbouring Zn)", "isotope": "55Mn", "quadrupole_coupling_size_MHz": 7.27, "highest_NQR_line_MHz": 2.1}, "Zn": {"Vzz_1e21_V_per_m2": -1.32, "asymmetry": 0.38, "isotope": "67Zn", "quadrupole_coupling_size_MHz": 3.9, "highest_NQR_line_MHz": 1.14}}}, "structure": {"cell": {"a": 10.043, "b": 6.281, "c": 10.814}, "sites": [["Mg", "2a", 0, 0, 0.0007], ["Mg", "2a", 0, 0, 0.5], ["Mg", "4c", 0.255, 0, 0.167], ["Mg", "4c", 0.2524, 0, 0.6665], ["Mg", "4d", 0, 0.2507, 0.7524], ["Mg", "4e", 0.5, 0.2476, 0.7474], ["Mg", "8f", 0.2633, 0.2498, 0.4214], ["Mn", "2b", 0.5, 0, 0.5032], ["Zn", "2b", 0.5, 0, 0.0007]], "relaxed_in": "r²SCAN", "starting_structure": "a calculated one from the Alexandria database"}, "ground_state": {"method": "r²SCAN", "program": "dft", "energy_above_hull_meV_per_atom": 43, "magnetic_order": "ferromagnetic"}, "notes_on_the_results": {"notes": ["In 10²¹ V/m², Vzz comes out as −0.13 (asymmetry 0.72) at Mg5. That isn't given as a value, since it changes much with the k-points.", "At Mn, a coarser mesh of k-points changes the gradient by 14%.", "By Löwdin's projections, Mn's d orbitals hold 5.61 electrons, and dxy + dx²−y² − (dxz + dyz)/2 − dz² is +0.02, with z along the axis of Vzz. These counts move charge from anions to cations, so they compare only between sites with like neighbours, and to about 0.03 electron. A positive imbalance makes Vzz more positive, but uneven p orbitals, which aren't counted, often outweigh it.", "At Mg1, Mg2, Mg3, Mg4, Mg6, Mg7 and Zn, a coarser mesh of k-points may change the gradient by up to a quarter, or by 0.04 × 10²¹ V/m² where it is small.", "Where the asymmetry is near 1, Vzz's sign and axis say little."]}, "run_times": {"this_property": ["r²SCAN single point with electric field gradients, 2 runs (16 atoms, spin-polarised): 99 s (288 k-points) and 2.6 min (600 k-points) on 16 vCPUs (Intel Xeon).", "r²SCAN single point (16 atoms, 768 k-points, spin-polarised): 5.0 min on 16 vCPUs (Intel Xeon).", "Together these used 2.5 vCPU-hours."]}}